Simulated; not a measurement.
{"formula": "Sc3Ti2TaN6", "space_group": "C2/m", "property": "electric field gradients and quadrupole couplings", "method": {"name": "r²SCAN", "program": "dft", "known_error": "In our tests on 74 crystals, 83 quadrupole couplings of various elements lay typically 10% from the measured ones, and within 25% four times in five, though small ones can be far off."}, "notes": ["The gradients are for atoms at rest. Vzz is the tensor's principal value of largest size. A coupling is the size of eQVzz/h, for the isotope's tabulated quadrupole moment Q (Stone, IAEA, INDC(NDS)-0833, 2021). A site's number counts its element's sites in the structure's order.", "Spin–orbit coupling is left out, which can move the gradients at and beside Ta. In our tests it moved some heavy elements' by next to nothing, and Bi's in Bi₂Se₃ by over half."], "caution": "Some of these results are doubtful; see the notes after them.", "values": {"sites": {"Sc1": {"Vzz_1e21_V_per_m2": 0.22, "asymmetry": 0.82, "Vzz_axis": "at 53° to its shortest bond (to N)", "isotope": "45Sc", "quadrupole_coupling_size_MHz": 1.16, "highest_NQR_line_MHz": 0.23}, "Sc2": {"Vzz_1e21_V_per_m2": -0.18, "asymmetry": 0.61, "Vzz_axis": "at 48° to its shortest bond (to N)", "isotope": "45Sc", "quadrupole_coupling_size_MHz": 0.971, "highest_NQR_line_MHz": 0.2}, "Ti": {"Vzz_1e21_V_per_m2": -0.97, "asymmetry": 0.11, "isotope": "49Ti", "quadrupole_coupling_size_MHz": 5.81, "highest_NQR_line_MHz": 1.24}, "Ta": {"Vzz_1e21_V_per_m2": -1.88, "asymmetry": 0.06, "isotope": "181Ta", "quadrupole_coupling_size_MHz": 144, "highest_NQR_line_MHz": 30.9}, "N1": {"Vzz_1e21_V_per_m2": -0.36, "asymmetry": 0.36, "isotope": "14N", "quadrupole_coupling_size_MHz": 0.18, "highest_NQR_line_MHz": 0.151}, "N2": {"Vzz_1e21_V_per_m2": -0.3, "asymmetry": 0.37, "isotope": "14N", "quadrupole_coupling_size_MHz": 0.148, "highest_NQR_line_MHz": 0.125}}}, "structure": {"cell": {"a": 5.343, "b": 9.257, "c": 5.393, "beta": 109.27}, "sites": [["Sc", "2a", 0, 0, 0], ["Sc", "4g", 0, 0.3317, 0], ["Ti", "4h", 0, 0.167, 0.5], ["Ta", "2d", 0, 0.5, 0.5], ["N", "4i", 0.2462, 0, 0.7386], ["N", "8j", 0.2462, 0.3332, 0.7382]], "relaxed_in": "r²SCAN", "starting_structure": "a calculated one from the Alexandria database"}, "ground_state": {"method": "r²SCAN", "program": "dft", "energy_above_hull_meV_per_atom": 35, "magnetic_order": "none"}, "notes_on_the_results": {"notes": ["At Sc1, a coarser mesh of k-points changes the gradient by 7%.", "At Sc2, a coarser mesh of k-points changes the gradient by 7%.", "At Ti, Ta, N1 and N2, a coarser mesh of k-points may change the gradient by up to a quarter, or by 0.04 × 10²¹ V/m² where it is small.", "Where the asymmetry is near 1, Vzz's sign and axis say little."]}, "run_times": {"this_property": ["r²SCAN single point with electric field gradients, 2 runs (12 atoms): 9 s (9×9×9 k-mesh) and 19 s (1,470 k-points) on 16 vCPUs (AMD EPYC)."]}}